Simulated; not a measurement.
{"formula": "Sc2PS", "space_group": "R-3m", "property": "orbital make-up of the electronic states", "method": {"name": "r²SCAN, with Löwdin's projections of the states", "program": "our DFT code", "known_error": "In our tests on 61 crystals, our DFT code and VASP agreed within 0.05 eV on a centre and 1 point on a share nine times in ten, but another choice of orbitals often changes a share by 10 to 60% of itself, and typically moves a centre by 0.1 eV, or by 0.3 for an early metal's d and 0.7 for a metal's p."}, "notes": ["Our DFT code projects the states on free atoms' orbitals, made orthogonal by Löwdin's method, and our own script averages over energy, so counts and shares are approximate.", "A shell's centre is the mean energy of the middle 80% of its filled states, over all its element's atoms, and its marks are the means around their 10% and 90% points. Its count includes its share of the bonds, so a formally empty shell has one too.", "Energies are from the Fermi level, and states are counted down to −17 eV. A shell may have gaps between its marks, so its centre is a mean and needn't be a level. Weight in a distant band can pull a mark far out, and the centre too.", "Densities of states are of both spins, and are converged to about 5%, except beside narrow peaks and in dips. Those at the Fermi level are averaged over about 0.1 eV, so beside a steep edge they take in its tail.", "The rest of the states lies in shells that aren't named, such as most elements' outer s, or in no orbital, as between the atoms. Most metals' empty p shells aren't projected on, so their neighbours' counts and shares take in part of that weight.", "The d shell of Sc is wide enough to take in part of the neighbours' states, so its weight in the filled states and at the Fermi level can be too high."], "structure": {"cell": {"a": 3.72, "c": 18.327}, "sites": [["Sc", "6c", 0, 0, 0.2533], ["P", "3a", 0, 0, 0], ["S", "3b", 0, 0, 0.5]], "relaxed_in": "r²SCAN", "starting_structure": "a calculated one from the Alexandria database"}, "values": {"filled_shells": {"Sc 3d": {"electrons_per_atom": 1.9, "centre_eV": -3.54, "lower_mark_eV": null, "upper_mark_eV": -0.4}, "P 3p": {"electrons_per_atom": 4.1, "centre_eV": -3.57, "lower_mark_eV": -5.4, "upper_mark_eV": -2.5}, "S 3p": {"electrons_per_atom": 4.8, "centre_eV": -5.21, "lower_mark_eV": -6.4, "upper_mark_eV": -3.7}}, "states_at_the_fermi_level_per_eV_per_atom": 0.37, "mean_states_per_eV_per_atom_in_ranges_from_the_fermi_level": {"−1.5 to 0 eV": 0.17, "−0.3 to 0 eV": 0.32, "0 to 0.3 eV": 0.41, "0 to 1.5 eV": 0.71}, "shares_at_the_fermi_level_percent": {"Sc 3d": 85, "S 3p": 5, "P 3p": 4, "the rest": 7}, "states_at_the_fermi_level_per_eV_per_atom_of_its_element": {"Sc 3d": 0.62, "P 3p": 0.062, "S 3p": 0.067}}, "ground_state": {"method": "r²SCAN", "program": "our DFT code", "energy_above_hull_meV_per_atom": 0, "magnetic_order": "none"}, "notes_on_the_results": {"notes": ["Part of Sc 3d lies far down, among the s bands, which pull its lower mark down to −8.8 eV, so that isn't given as a value.", "Within 1.5 eV of the Fermi level the density of states, per eV and atom and averaged over about 0.1 eV, is highest (1.29) at the upper end of that range. Within 1.5 eV of the Fermi level it is lowest (0.031) at the lower end of that range."]}, "run_times": {"this_property": ["Our DFT code, r²SCAN single point with density of states (4 atoms, 11×11×11 k-mesh, 21×21×21 k-mesh for the density of states): 9 s on 16 vCPUs (AMD EPYC)."]}}